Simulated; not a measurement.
{"formula": "BaSr(O2)2", "space_group": "C2/m", "property": "spin–orbit splittings at the band edges", "method": {"name": "r²SCAN with spin–orbit coupling", "program": "dft", "known_error": "In our tests on 11 semiconductors with no atom heavier than tellurium, r²SCAN's split-off energies were typically 5% under the measured ones (in Carrier and Wei, arXiv:cond-mat/0403409), while its gaps are usually too narrow, and its spin splittings have had only one test against measurement (Sakano et al., arXiv:1205.3005)."}, "notes": ["The bands, and so the gap, were made self-consistent with spin–orbit coupling, with no atom moved.", "The crystal has an inversion, which with time reversal keeps every level twofold, so no band's spins are split.", "Coordinates of k are in the reciprocal axes of the conventional cell.", "The remaining notes are on the crystal's structure and ground state.", "The gap in r²SCAN is typically 20 to 30% too narrow, by our tests."], "values": {"r²SCAN_gap_without_the_coupling_eV": 3.51, "r²SCAN_gap_with_the_coupling_eV": 3.51, "valence_top_at": "zone-boundary point k = (1, 0, 0)", "conduction_bottom_at": "zone-boundary point k = (0.5, 0.5, −0.5)", "valence_spin_splitting_meV": 0, "valence_spin_splitting_coefficient_α_eV_Å": 0, "conduction_spin_splitting_meV": 0, "conduction_spin_splitting_coefficient_α_eV_Å": 0}, "structure": {"cell": {"a": 6.691, "b": 5.196, "c": 5.375, "beta": 91.01}, "sites": [["Ba", "2a", 0, 0, 0], ["Sr", "2d", 0, 0.5, 0.5], ["O", "4i", 0.1111, 0, 0.4975], ["O", "4i", 0.3956, 0, 0.0436]], "relaxed_in": "r²SCAN", "starting_structure": "a calculated one from the Open Quantum Materials Database"}, "ground_state": {"method": "r²SCAN", "program": "dft", "energy_above_hull_meV_per_atom": 37, "magnetic_order": "none"}, "notes_on_the_results": {"notes": ["Without the coupling, neither edge is a threefold level that lies clear of the other bands, so no split-off energy is given."]}, "run_times": {"this_property": ["r²SCAN+SOC single point with band energies (6 atoms, 108 k-points, with a search for the band edges): 31 s on 16 vCPUs (AMD EPYC)."]}}